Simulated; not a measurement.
{"formula": "Sr2RuSbO6", "space_group": "P2_1/c", "property": "Mössbauer parameters", "of": {"nucleus": "99Ru"}, "method": {"name": "r²SCAN", "program": "dft", "known_error": "In our tests its isomer shifts missed 11 measured ones by 0.06 mm/s on average, of a range of 1.9."}, "notes": ["The parameters are for atoms at rest. Velocities are for the γ ray of 89.4 keV. The coupling is eQVzz, for the excited level's tabulated quadrupole moment Q of +231 mb (Stone, IAEA, INDC(NDS)-0833, 2021).", "The hyperfine field rests on the calculated magnetic order, leaves out its orbital and dipolar parts, which can be as large, and isn't given as a value. In our tests on two oxides, with parallel spins, it was 0.9 and 2.9 times the measured one.", "The isomer shift is against Ru metal, from the density at the nucleus by a straight line that is fitted to the measured shifts of 11 sites. Four of those are complex ions, which we calculated in salts of our own choice. We haven't compared this nucleus's calculated couplings with measured ones.", "Spin–orbit coupling is left out, which can move the gradients at and beside Sb. In our tests it moved some heavy elements' by next to nothing, and Bi's in Bi₂Se₃ by over half.", "The gradients are those of the magnetic state, whose order, uneven filling of the orbitals or slight distortion can give a site a gradient or an asymmetry that the structure's symmetry forbids.", "The gradient at Ru depends on how its open d shell is filled, which spin–orbit coupling, left out here, can change. In our tests on four salts of Fe with nearly degenerate d orbitals, the splittings were mostly 1.6 to 3 times too large.", "The remaining notes are on the crystal's structure and ground state.", "The magnetic orders were compared without spin–orbit coupling, which is strong on Ru, and can change which is lowest.", "r²SCAN can choose the wrong magnetic order, or give one to a crystal that really has none."], "caution": "The crystal's structure or ground state is in some doubt; see the notes after the results.", "structure": {"cell": {"a": 5.634, "b": 5.679, "c": 9.719, "beta": 125.18}, "sites": [["Sr", "4e", 0.244, 0.0293, 0.7501], ["Ru", "2a", 0, 0, 0], ["Sb", "2d", 0.5, 0, 0.5], ["O", "4e", 0.1874, 0.205, 0.4664], ["O", "4e", 0.2582, 0.7176, 0.4672], ["O", "4e", 0.3186, 0.015, 0.253]], "relaxed_in": "r²SCAN", "starting_structure": "a calculated one from the Alexandria database"}, "values": {"sites": {"Ru": {"isomer_shift_mm_per_s": -0.69, "quadrupole_coupling_mm_per_s": -1.31, "Vzz_1e21_V_per_m2": -16.9, "asymmetry": 0.4, "Vzz_axis": "at 80° to its shortest bond (to O)", "contact_hyperfine_field_T": null}}}, "ground_state": {"method": "r²SCAN", "program": "dft", "energy_above_hull_meV_per_atom": 73, "magnetic_order": "antiferromagnetic"}, "notes_on_the_results": {"notes": ["At Ru the calculation gives a contact hyperfine field of size 20.8 T.", "By Löwdin's projections, Ru's d orbitals hold 6.46 electrons, and dxy + dx²−y² − (dxz + dyz)/2 − dz² is −0.57, with z along the axis of Vzz. These counts move charge from anions to cations, so they compare only between sites with like neighbours, and to about 0.03 electron. A positive imbalance makes Vzz more positive, but uneven p orbitals, which aren't counted, often outweigh it.", "The remaining notes are on the crystal's structure and ground state.", "Without a U, the gap in r²SCAN of a compound with moments on an open d shell can be several times too narrow."]}, "run_times": {"this_property": ["r²SCAN single point with electric field gradients (40 atoms, 80 k-points, spin-polarised): 73 s on 16 vCPUs (AMD EPYC).", "r²SCAN single point (40 atoms, 80 k-points, spin-polarised): 89 s on 16 vCPUs (AMD EPYC).", "Together these used 43 vCPU-minutes."]}}